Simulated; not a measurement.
{"formula": "SrZn2(AsO4)2", "space_group": "P2_1/c", "property": "point defect", "of": {"defect": "Li on Sr's site"}, "method": {"name": "HSE06 supercell at one k-point, with the atoms held where r²SCAN left them after a search in PBEsol, and corrected for its size", "program": "VASP 6.6.1, with our DFT code for the band gap and the permittivities, and pydefect 0.10.1 for the correction", "known_error": "Only two deep acceptors' levels were checked, which were 0.06 and 0.13 eV deeper than measured; it binds localised holes less deeply than our study in r²SCAN, by up to 2 eV in the widest gaps."}, "notes": ["Charges from +3 to −1 were calculated, in a supercell of 104 atoms whose images lie 12.4 Å apart. There, at one mean-value k-point, away from Γ, VASP relaxed 15 defect structures with PBEsol, and then, with r²SCAN, the best at each charge that the defect held. A relaxation stops, often at its first step in the second functional, once it is predicted to gain under 4 meV more in the first or 8 meV in the second, and that gain is counted. One that runs out of steps may have up to 50 meV left. The size correction (after Kumagai and Oba) uses a static permittivity of 7.1 to 7.6 by axis.", "This Li has no valence electron left to give once the defect's charge is −1, so at +1 the further holes are on the host's atoms. Only the nearest neighbours are listed, so longer bonds may be left out.", "The remaining notes are on the crystal's structure and ground state.", "The gap in r²SCAN is typically 20 to 30% too narrow, by our tests."], "caution": "Some of these results are doubtful; see the notes after them.", "structure": {"cell": {"a": 8.597, "b": 9.753, "c": 9.278, "beta": 92.06}, "sites": [["Sr", "4e", 0.2487, 0.0834, 0.1149], ["Zn", "4e", 0.0769, 0.6851, 0.0485], ["Zn", "4e", 0.4276, 0.0735, 0.7217], ["As", "4e", 0.0595, 0.0827, 0.7512], ["As", "4e", 0.4503, 0.7033, 0.062], ["O", "4e", 0.0195, 0.0647, 0.312], ["O", "4e", 0.0607, 0.6255, 0.6151], ["O", "4e", 0.0693, 0.2002, 0.6189], ["O", "4e", 0.2382, 0.0664, 0.8324], ["O", "4e", 0.2832, 0.6322, 0.0002], ["O", "4e", 0.4164, 0.2056, 0.5677], ["O", "4e", 0.4283, 0.6331, 0.6186], ["O", "4e", 0.4746, 0.1037, 0.3025]], "relaxed_in": "r²SCAN", "starting_structure": "a measured one from the Crystallography Open Database"}, "values": {"host_band_gap_eV": 5.08, "stable_charges": [1, -1], "transition_levels": [{"charges": "+1/-1", "above_valence_band_eV": 1.02, "below_conduction_band_eV": 4.06}]}, "ground_state": {"method": "r²SCAN", "program": "our DFT code", "energy_above_hull_meV_per_atom": 0, "magnetic_order": "none"}, "notes_on_the_results": {"notes": ["VASP then ran HSE06 on three of the defect's structures and on the perfect cell, with the atoms held. Those are the states that were stable in r²SCAN or might become so, and the hybrid hasn't tested any other charge. The valence-band top is the perfect cell's highest level, moved by r²SCAN's step from its k-point to the true top, and the gap of 5.1 eV is HSE06's by our DFT code.", "As the Fermi level rises through the gap, the defect's charge goes from +1 to −1. (+1/−1) lies 1.02 eV above the valence-band top and 4.06 eV below the conduction-band bottom. It takes more than one electron at once (negative U), and there the charge 0 lies 0.21 eV higher.", "Counting from the valence-band top, the study from r²SCAN's energies, in the same gap, has (+1/0) unsettled at 0.36 eV; (0/−1) at 1.55 eV. That study's energy at a charge of 0 isn't plain r²SCAN's, whose self-interaction tends to spread a carrier. The trapped hole's energy is taken from its orbital, as calculated in the same structure without that carrier.", "At a charge of −1, it has 3 O at 1.96 to 2.07 Å, where Sr had 7 O at 2.56 to 2.74 Å (of which 4 O are now 3.23 to 3.41 Å away), and lies 1.0 Å off the site. At a charge of +1, it has 3 O at 1.97 to 2.07 Å, where Sr had 7 O at 2.56 to 2.74 Å (of which 4 O are now 3.06 to 3.58 Å away), and lies 1.2 Å off the site, and 2 O atoms have moved 0.8 to 1.0 Å off their sites, and two O have formed a bond of 1.50 Å.", "At a charge of +1, HSE06 leaves a force of 1.3 eV/Å, net of any in the perfect cell, on an atom, so that state might gain up to some tenths of an eV by relaxing. With self-interaction taken out, the study in r²SCAN traps a hole 1.55 eV from the valence-band top, at a charge of 0. Methods can differ by half an eV or more on such a carrier, even on one structure.", "HSE06 often makes so wide a gap too narrow, by a few tenths of an eV or, in the widest, by over 2 eV, so levels may lie further from one edge or both than is given, and one just inside the true gap may be missed."]}, "run_times": {"this_property": ["Our DFT code, r²SCAN single point (52 atoms, 16 k-points): 14 s on 16 vCPUs (AMD EPYC).", "Our DFT code, HSE06 single point (52 atoms, 8 k-points): 3.6 min on 32 vCPUs (AMD EPYC).", "Our DFT code, r²SCAN single point with band energies (52 atoms, 36 k-points, bands at 4 k-points): 24 s on 16 vCPUs (AMD EPYC).", "Our DFT code, r²SCAN DFPT Γ-point phonons, permittivity and Born charges with their ground state (52 atoms, 16 k-points, further k-points of its own for the field's response): 5.8 min on 16 vCPUs (AMD EPYC).", "pydefect, finite-size charge corrections, 30 runs: 2 to 4 s each on 4 vCPUs, summing to 80 s.", "Its runs, timed or not, include those on the perfect crystal, and the semilocal search for the defect's structures."]}}